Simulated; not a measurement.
{"formula": "MoO2", "space_group": "P2_1/c", "property": "relaxed structure and ground state", "method": {"name": "vdW-DF-cx", "program": "VASP 6.6.1", "in_general": "The crystal is relaxed with density functional theory in VASP, a plane-wave PAW code, using vdW-DF-cx, a nonlocal van der Waals functional, with spin. DFT starts from a learned potential's guess (PET-MAD or PET-OMat) where that lies near the starting structure, and from the starting structure too where the guess goes far. A few collinear magnetic orders are tried wherever a moment survives, and the relaxation keeps the starting symmetry unless such an order lowers it. All this is at 0 K, for perfectly ordered crystals, without zero-point energy, spin–orbit coupling or a Hubbard U. VASP gives the energies, forces and stresses, and our own optimiser moves the atoms and the cell, with the stress corrected for the finite cutoff."}, "structure": {"cell": {"a": 5.537, "b": 4.87, "c": 5.625, "beta": 120.19}, "sites": [["Mo", "4e", 0.2312, 0.0071, 0.2154], ["O", "4e", 0.1124, 0.7174, 0.3777], ["O", "4e", 0.3904, 0.1967, 0.5931]], "relaxed_in": "vdW-DF-cx", "starting_structure": "a calculated one from the Materials Project", "before_relaxation": {"space_group": "P2_1/c", "cell": {"a": 5.541, "b": 4.869, "c": 5.641, "beta": 120.18}, "sites": [["Mo", "4e", 0.2299, 0.0078, 0.2132], ["O", "4e", 0.1118, 0.719, 0.3777], ["O", "4e", 0.3906, 0.1979, 0.5917]]}}, "values": {"volume_Å3_per_atom": 10.93, "density_g_per_cm3": 6.48, "formation_energy_eV_per_atom": -2.049, "band_gap_eV": 0.0, "magnetic_order": "none"}, "notes_on_the_results": {"notes": ["Relaxed MoO₂: space group P2_1/c, 12 atoms in the primitive cell, 10.93 Å³ per atom, 6.48 g/cm³", "Neighbours: Mo has 6 O at 1.96 to 2.07 Å and 1 Mo at 2.49 Å [MoO₆ octahedron, angles 83 to 103°]. O1 has 3 Mo (1 at 1.96, 1 at 1.99 and 1 at 2.00 Å). O2 has 3 Mo (1 at 1.99, 1 at 2.06 and 1 at 2.07 Å).", "Formation energy: −2.049 eV per atom, from bcc Mo (space group Im-3m) and O₂ molecules.", "Magnetism: no moments. No lower state came from starting with parallel or opposed spins.", "Band gap (vdW-DF-cx): none, so it is a metal. Its electrons could fill whole bands, but these overlap the next by at least 1.05 eV. The density of states at the Fermi level, averaged over about 0.1 eV, is 0.18 per eV per atom."]}, "run_times": {"this_calculation": ["VASP, vdW-DF-cx single point, 8 runs (12 atoms): from 52 s (96 k-points, light settings) to 3.5 min (336 k-points) on 16 vCPUs, summing to 14 min.", "VASP, vdW-DF-cx single point, 2 runs (24 atoms, 48 k-points, spin-polarised, light settings): 88 s to 3.3 min each on 32 vCPUs.", "The learned potential PET-OMat, finite-difference Hessian to precondition DFT's relaxation, 2 runs (12 atoms): 10 s each on 4 vCPUs (AMD EPYC).", "VASP, vdW-DF-cx relaxation, 2 runs (12 atoms): 7.2 min (144 k-points, 5 steps) and 8.6 min (336 k-points, 3 steps) on 16 vCPUs.", "VASP, vdW-DF-cx single point with band energies (12 atoms, 320 k-points, bands at 281 k-points): 5.1 min on 16 vCPUs (AMD EPYC).", "Together these used 12 vCPU-hours."]}}